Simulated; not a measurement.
{"formula": "Mg3MnPd12", "space_group": "P4/mmm", "property": "Bader charges", "method": {"name": "r²SCAN, with Bader's analysis of the density", "program": "our DFT code", "known_error": "In our tests on over 100 crystals, our DFT code's and VASP's mean charges of an element differed by 0.01 e in the median, and by about 0.3 e at most, in perchlorates, where our DFT code's match a calculation with all the electrons."}, "notes": ["Sites are numbered by element in the order of the structure's list, and are given only where an element's atoms differ by 0.05 e or more.", "A Bader charge is not an oxidation state: in a salt it's usually smaller, and in an alloy it also counts how the atoms share the space.", "Our own script averages the atoms' charges, and gives any maximum of the density on a bond between two like atoms of a non-metal or metalloid to those atoms.", "Electrons between the atoms, as in an electride, count as an atom's unless the density has a maximum there.", "The remaining notes are on the crystal's structure and ground state.", "A non-collinear magnetic order, of which none was calculated, may be lower.", "r²SCAN can give a metal moments that are too large, or that the real one lacks, and can choose the wrong order."], "caution": "The crystal's structure or ground state is in some doubt; see the notes after the results.", "values": {"mean_charges_e": {"Mg": 1.62, "Mn": 0.98, "Pd": -0.49}, "charges_of_unlike_sites_e": {"Pd1": -0.55, "Pd2": -0.31, "Pd3": -0.55, "Pd4": -0.54, "Pd5": -0.43}, "mean_basin_volumes_Å3": {"Mg": 5.3, "Mn": 10.8, "Pd": 17.9}}, "structure": {"cell": {"a": 3.919, "c": 15.731}, "sites": [["Mg", "1a", 0, 0, 0], ["Mg", "2g", 0, 0, 0.2509], ["Mn", "1b", 0, 0, 0.5], ["Pd", "1c", 0.5, 0.5, 0], ["Pd", "1d", 0.5, 0.5, 0.5], ["Pd", "2h", 0.5, 0.5, 0.2514], ["Pd", "4i", 0, 0.5, 0.1257], ["Pd", "4i", 0, 0.5, 0.3772]], "relaxed_in": "r²SCAN", "starting_structure": "a calculated one from the Alexandria database"}, "ground_state": {"method": "r²SCAN", "program": "our DFT code", "energy_above_hull_meV_per_atom": 8, "magnetic_order": "ferromagnetic", "kind_of_order_is_decided_in_this_method": false}, "notes_on_the_results": {"notes": ["The remaining notes are on the crystal's structure and ground state.", "The magnetic order is undecided, since the lowest states are too close to rank with confidence."]}, "run_times": {"this_property": ["Our DFT code, r²SCAN single point with Bader charges (16 atoms, 1,152 k-points, spin-polarised): 1.9 min on 16 vCPUs (AMD EPYC)."]}}